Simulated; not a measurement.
{"formula": "CoAlF5", "space_group": "C2/m", "property": "phonon spectrum", "method": {"name": "harmonic phonons by finite displacements in r²SCAN+U", "program": "Our DFT code for the forces and phonopy 4.13 for the interpolation, with our own scripts for the force constants and sums", "known_error": "In our tests of r²SCAN, 11 of 136 crystals with a measured structure had an imaginary mode, and in 7 crystals whose lowest mode was at 20i to 73i cm⁻¹, VASP's lay within 9 cm⁻¹ of it."}, "notes": ["The force constants are from frozen waves at 9 distinct wavevectors, on a superlattice that is at least 10 Å across.", "The LO–TO splitting is from Born charges and ε∞ found by perturbation theory in our DFT code with PBEsol+U, on the crystal as relaxed in PBEsol+U, with a U of 3.32 eV on Co, so the longitudinal modes and the highest frequency are less sure than the rest.", "The optical frequencies at Γ are without the shift of the longitudinal modes.", "The zone's boundary is listed only where a wave doubles the cell.", "The dispersion's lines are in the reciprocal axes of the conventional cell, and run from Γ up to the wave that doubles the primitive cell. A point with * is interpolated, which is least sure for the lowest branches, and can make a real mode imaginary. At ζ = 0 the longitudinal modes have their shift for that direction.", "A negative frequency is an imaginary one.", "Wavevectors q are in the reciprocal axes of the conventional cell.", "The remaining notes are on the crystal's structure and ground state.", "The crystal's structure is within 0.1 Å of space group Immm.", "In our tests on five chlorides and bromides, the gap in r²SCAN with a U was up to 1.5 eV too narrow. We have tested no fluoride, whose gap may be several eV too narrow.", "r²SCAN+U can choose the wrong magnetic order, or give one to a crystal that really has none.", "With a U, an order of the d orbitals can distort a crystal far more than it really does."], "caution": "Some of these results are doubtful; see the notes after them.", "structure": {"cell": {"a": 8.196, "b": 6.183, "c": 3.532, "beta": 114.7}, "sites": [["Co", "2a", 0, 0, 0], ["Al", "2d", 0, 0.5, 0.5], ["F", "2b", 0, 0.5, 0], ["F", "4h", 0, 0.2049, 0.5], ["F", "4i", 0.2604, 0, 0.2678]], "relaxed_in": "r²SCAN+U (U = 2.3 eV on Co)", "starting_structure": "a calculated one from the Materials Project"}, "values": {"has_imaginary_modes": true, "most_imaginary_frequency_cm-1": -51, "most_imaginary_at": "q = (1/2, 1/2, 1/2)", "highest_frequency_cm-1": 819, "optical_frequencies_at_gamma_cm-1": [-8, 117, 170, 198, 215, 240, 244, 254, 281, 309, 343, 392, 443, 453, 534, 618, 643, 750], "highest_longitudinal_frequency_at_gamma_cm-1": 819, "frequencies_at_zone_boundary_cm-1": {"q = (1/2, 1/2, 1/2)": [-51, 111, 115, 123, 133, 162, 181, 223, 246, 280, 293, 340, 355, 380, 393, 449, 543, 581, 631, 639, 707], "q = (0, 0, 1/2)": [20, 39, 121, 131, 143, 183, 213, 238, 247, 298, 308, 333, 338, 352, 391, 472, 516, 542, 622, 664, 716], "q = (1, 0, 1/2)": [39, 51, 130, 138, 142, 188, 218, 234, 245, 291, 308, 335, 338, 353, 393, 472, 514, 542, 622, 663, 716], "q = (1, 0, 0)": [76, 93, 116, 117, 139, 160, 198, 212, 213, 237, 247, 259, 271, 355, 412, 509, 525, 538, 626, 648, 750], "q = (1/2, 1/2, 0)": [88, 92, 110, 133, 188, 190, 190, 206, 212, 230, 242, 290, 326, 339, 392, 424, 437, 577, 633, 733, 750]}, "dispersion_cm-1": {"(ζ, 0, 0)": {"ζ = 0": [-8, 0, 0, 0, 117, 170, 198, 215, 240, 244, 254, 309, 326, 344, 392, 443, 460, 534, 618, 750, 788], "ζ = 1/4*": [26, 33, 51, 105, 119, 170, 193, 212, 237, 245, 252, 305, 314, 345, 396, 439, 460, 535, 624, 750, 776], "ζ = 1/2*": [52, 59, 95, 125, 169, 185, 188, 204, 221, 243, 246, 278, 294, 349, 403, 437, 483, 536, 629, 742, 750], "ζ = 3/4*": [74, 78, 117, 134, 160, 163, 190, 203, 228, 231, 247, 259, 280, 353, 409, 475, 510, 537, 624, 690, 750], "ζ = 1": [76, 93, 116, 117, 139, 160, 198, 212, 213, 237, 247, 259, 271, 355, 412, 509, 525, 538, 626, 648, 750]}, "(0, ζ, 0)": {"ζ = 0": [-8, 0, 0, 0, 117, 193, 215, 240, 244, 248, 254, 281, 309, 343, 397, 443, 453, 618, 643, 667, 750], "ζ = 1/12*": [-14, 12, 27, 30, 116, 193, 215, 238, 240, 247, 260, 281, 308, 343, 397, 443, 455, 616, 643, 668, 750], "ζ = 1/4*": [25, 39, 65, 87, 111, 194, 215, 220, 237, 237, 272, 284, 306, 340, 395, 440, 463, 608, 645, 675, 749], "ζ = 1/2*": [56, 82, 96, 117, 146, 186, 204, 212, 214, 227, 268, 287, 301, 340, 402, 434, 484, 601, 647, 668, 749], "ζ = 3/4*": [80, 86, 120, 131, 139, 166, 201, 204, 212, 223, 261, 269, 285, 350, 414, 460, 501, 590, 637, 648, 750], "ζ = 1": [76, 93, 116, 117, 139, 160, 198, 212, 213, 237, 247, 259, 271, 355, 412, 509, 525, 538, 626, 648, 750]}, "(0, 0, ζ)": {"ζ = 0": [-8, 0, 0, 0, 154, 170, 198, 215, 240, 244, 254, 285, 309, 392, 426, 443, 456, 534, 618, 664, 816], "ζ = 1/8*": [28, 39, 61, 93, 152, 175, 179, 186, 259, 268, 270, 292, 308, 387, 434, 442, 455, 531, 607, 665, 810], "ζ = 1/4": [51, 75, 99, 120, 141, 159, 174, 204, 267, 295, 297, 309, 315, 374, 422, 463, 478, 525, 588, 663, 790], "ζ = 3/8*": [40, 64, 107, 116, 159, 168, 202, 218, 261, 299, 309, 325, 331, 359, 402, 470, 518, 534, 589, 660, 752], "ζ = 1/2": [20, 39, 121, 131, 143, 183, 213, 238, 247, 298, 308, 333, 338, 352, 391, 472, 516, 542, 622, 664, 716]}}, "density_of_states": {"bin_width_cm-1": 50, "percent_of_modes": [2, 7, 11, 13, 10, 10, 8, 6, 7, 4, 4, 5, 4, 3, 2, 3, 0], "percent_imaginary": 0.5}, "mean_frequency_cm-1": null, "zero_point_energy_meV_per_atom": null, "vibrational_entropy_J_per_K_mol_atoms": null, "isochoric_heat_capacity_J_per_K_mol_atoms": null}, "ground_state": {"method": "r²SCAN+U", "program": "our DFT code", "energy_above_hull_meV_per_atom": 54, "magnetic_order": "antiferromagnetic"}, "notes_on_the_results": {"notes": ["There are imaginary modes at 2 of the 9 wavevectors that were calculated. The lowest calculated mode is 51i cm⁻¹ at q = (1/2, 1/2, 1/2). It has 100% of its kinetic energy on F. F moves furthest. So the crystal would distort at 0 K, unless zero-point motion prevents it. Heat can make such a structure stable, which harmonic phonons can't show.", "The sums over the modes don't count as values, since they need every mode to be real. With every imaginary mode, which is 0.5% of all, taken as a real one of the same size, the sums over the zone give a mean frequency of 326 cm⁻¹, a zero-point energy of 60.5 meV per atom, and at 298 K an entropy of 22.0 and a heat capacity of 19.8 J/(K·mol of atoms).", "The forces are those of its calculated antiferromagnetic order at 0 K.", "Its d or f orbitals are ordered, and how its modes split depends on which of their states the search found.", "The remaining notes are on the crystal's structure and ground state.", "The crystal's relaxation began in space group Immm with 7 atoms in the primitive cell, and didn't keep that symmetry.", "Another structure of this formula, one built by analogy in space group Cmcm, lies 14 meV per atom below the crystal."]}, "run_times": {"this_property": ["Our DFT code, r²SCAN+U single point (14 atoms, 72 k-points, spin-polarised): 15 s on 4 vCPUs (AMD EPYC).", "Our DFT code, r²SCAN+U single point, 93 runs (spin-polarised): from 7 s (14 atoms, 72 k-points) to 57 s (28 atoms, 36 k-points) on 16 vCPUs, summing to 38 min.", "Our DFT code, PBEsol+U single point, 4 runs (14 atoms, spin-polarised): from 6 s (36 k-points, light settings) to 10 s (60 k-points) on 4 vCPUs (AMD EPYC), summing to 31 s.", "Our DFT code, PBEsol+U single point (14 atoms, 240 k-points, spin-polarised): 13 s on 16 vCPUs (AMD EPYC).", "Our DFT code, PBEsol+U search for the lowest filling of the orbitals, 2 runs (14 atoms, 16 k-points, spin-polarised, light settings): 3 to 21 s each on 4 vCPUs (AMD EPYC).", "Our DFT code, PBEsol+U relaxation (14 atoms, 60 k-points, spin-polarised, 6 steps): 9 s on 16 vCPUs (AMD EPYC).", "Our DFT code, PBEsol+U single point with band energies, 2 runs (14 atoms, 240 k-points, spin-polarised): 10 s (bands at 10 k-points) and 13 s (bands at 113 k-points) on 16 vCPUs (AMD EPYC).", "Our DFT code, PBEsol+U DFPT permittivity and Born charges with their ground state (14 atoms, 60 k-points, further k-points of its own for the field's response, spin-polarised): 53 s on 16 vCPUs (AMD EPYC).", "phonopy, phonon spectrum and thermal properties from given force constants (7 atoms): 3 s on 4 vCPUs (AMD EPYC).", "phonopy, phonon density of states from given force constants (7 atoms): 2 s on 4 vCPUs (AMD EPYC).", "phonopy, phonon dispersion from given force constants (7 atoms): 2 s on 4 vCPUs (AMD EPYC).", "Together these used 11 vCPU-hours."]}}